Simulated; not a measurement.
{"formula": "Mg2IrAu", "space_group": "P4/mmm", "property": "Mössbauer parameters", "of": {"nucleus": "193Ir"}, "method": {"name": "r²SCAN", "program": "dft", "known_error": "These runs use's own PAW data, which differ from the ground state's."}, "notes": ["Spin–orbit coupling is left out, which can move the gradients at and beside Ir and Au. In our tests it moved some heavy elements' by next to nothing, and Bi's in Bi₂Se₃ by over half."], "caution": "The crystal's structure or ground state is in some doubt; see the notes after the results.", "structure": {"cell": {"a": 4.422, "c": 3.23}, "sites": [["Mg", "2e", 0, 0.5, 0.5], ["Ir", "1a", 0, 0, 0], ["Au", "1c", 0.5, 0.5, 0]], "relaxed_in": "r²SCAN", "starting_structure": "a calculated one from the Alexandria database"}, "values": {"sites": {"Ir": {"isomer_shift_mm_per_s": -0.43, "quadrupole_splitting_mm_per_s": -1.61, "Vzz_1e21_V_per_m2": -10.4, "asymmetry": 0, "Vzz_axis": "along c"}}}, "ground_state": {"method": "r²SCAN", "program": "dft", "energy_above_hull_meV_per_atom": 22, "magnetic_order": "none"}, "notes_on_the_results": {"notes": ["The parameters are for atoms at rest. Velocities are for the γ ray of 73 keV. The splitting has the sign of eQVzz, for the ground level's tabulated quadrupole moment Q of +751 mb (Stone, IAEA, INDC(NDS)-0833, 2021).", "By Löwdin's projections in the DFT code, Ir's d orbitals hold 8.65 electrons, and dxy + dx²−y² − (dxz + dyz)/2 − dz² is +0.06, with z along the axis of Vzz. These counts move charge from anions to cations, so they compare only between sites with like neighbours, and to about 0.03 electron. A positive imbalance makes Vzz more positive, but uneven p orbitals, which aren't counted, often outweigh it.", "The isomer shift is against Ir metal, from the density at the nucleus by a straight line that is fitted to the measured shifts of 7 sites. So few sites make the known error itself unsure, and five of them are complex ions, which we calculated in salts of our own choice.", "The remaining notes are on the crystal's structure and ground state.", "The crystal lies 22 meV per atom above another structure of this formula, one from Alexandria in space group P4/mmm too but with its atoms arranged differently."]}, "run_times": {"this_property": ["r²SCAN single point with electric field gradients (4 atoms, 15,552 k-points): 1.8 min on 4 vCPUs (Intel Xeon).", "r²SCAN single point with electric field gradients on a coarser k-mesh as a check (4 atoms, 6,084 k-points): 68 s on 4 vCPUs (Intel Xeon).", "r²SCAN single point (4 atoms, 3,328 k-points): 13 s on 4 vCPUs (AMD EPYC).", "Together these used 12 vCPU-minutes."]}}